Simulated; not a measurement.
{"formula": "LaY2P", "space_group": "R-3m", "property": "altermagnetism and spin splitting", "method": {"name": "r²SCAN+rVV10", "program": "dft", "known_error": "Its classing of a given order agreed with a second analysis for all 137 antiferromagnets in our tests, so it is as sure as the calculated order and structure."}, "notes": ["The remaining notes are on the crystal's structure and ground state.", "r²SCAN+rVV10 can give a metal moments that are too large, or that the real one lacks, and can choose the wrong order."], "values": {"is_altermagnet": false, "largest_spin_moment_within_a_sphere_μB": 0.27}, "structure": {"cell": {"a": 3.845, "c": 28.985}, "sites": [["La", "3a", 0, 0, 0], ["Y", "6c", 0, 0, 0.2224], ["P", "3b", 0, 0, 0.5]], "relaxed_in": "r²SCAN+rVV10", "starting_structure": "a calculated one from the Alexandria database"}, "ground_state": {"method": "r²SCAN+rVV10", "program": "dft", "energy_above_hull_meV_per_atom": 110, "magnetic_order": "antiferromagnetic"}, "notes_on_the_results": {"notes": ["In the calculated order, spins are parallel out to 7.69 Å, and opposed in all of the La–La pairs at 9.91 Å and in none at 10.17 Å. The real crystal's pattern can be another.", "It isn't an altermagnet, since a translation takes one spin's atoms to the other's, which makes the two spins' bands the same at every k-point. None of the orders that were searched is one."]}}